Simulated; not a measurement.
{"film": "amorphous Ga–Sn oxide (Ga:Sn = 1:1)", "defect": "one added H", "series": "Added H atoms in amorphous Ga–Sn oxide (Ga:Sn = 1:1), from site to site", "method": "Plane-wave PAW DFT in our DFT code, at the one k-point (¼, ¼, ¼) and at the film's own fixed lattice. r²SCAN found the structures, with the middle of a smooth cutoff at 330 eV in the searches and then at 540 eV. HSE06, DD-PBE0 and HISS are single points at those structures, at 510 eV. DD-PBE0 has 1/ε∞ = 0.279 of exact exchange, by the film's calculated ε∞, and HISS is a double range-separated hybrid. An even number of electrons was relaxed without spin, and then tested for a lower magnetic state in r²SCAN, but in the hybrids only at saddles with a narrow gap. \"HSE06, relaxed\" is no single point, but has each structure converged again in HSE06. At each charge DFT relaxed starting structures about the site, and for a full shell that stayed there a learned potential proposed more. The lowest form at the site was taken, which needn't be the lowest in the cell. Where hops were searched, it then settled, step by step, into any lower minimum that it reaches with its electrons kept, either over less than 0.2 eV or, if that minimum is no hop away, by a way no higher than its lowest hop. Values are for the settled form unless they say otherwise. H was searched throughout one sphere, of radius 3.5 Å about an O, so its forms lie at different places. At +1 it's a hydroxyl. At −1 it was searched as H⁻ on metal, and separately as a hydroxyl beside two electrons that metals trap within 4.2 Å of the H, and a level takes the lower of those in each method unless it says otherwise. That second search mostly began by drawing two metals together as the O between them made way, or by making room for a lone pair on any Sn, Sb or Ge. It had no learned potential, hops or settling, so how fast its form arises is unknown, and charge 0 wasn't started from it. A hop moves an O or H by over 1.5 Å to another site, or changes what an H is bonded to. It keeps any trapped electrons at every minimum and saddle on its way, and in r²SCAN has a barrier back of at least 0.15 eV. Its barrier is r²SCAN's highest saddle over the start, with no zero-point energy or correction for images. Where it has several, those within 0.1 eV of that one were tested too, and some lower ones, as where its prefactor is large. Its rate adds the waiting time over any of them that lengthens the wait by a quarter or more in some method. An untested one may still be the slowest. A rate is along that one way, and counts no time in any minimum but the start. A hop's end may fall further. A single hop may be undone, so these aren't the activation energies of diffusion. Climbing-image nudged elastic bands (NEBs) ran towards the likeliest neighbouring minima. A saddle was sought at each hump, and any that converged was relaxed down both sides, until saddles, or NEBs with no hump, joined the two ends, or a few rounds had run. The lowest hops found are given, with each sort of end in turn. Rates are from harmonic transition-state theory with quantum modes and no thermal expansion, times Skodje and Truhlar's tunnelling factor for a parabolic barrier. A prefactor is one saddle's rate divided by exp(−barrier/kT), so it includes the zero-point energy, which the barrier leaves out. Every method's rate has r²SCAN's prefactor, in which any other mode within 15 cm⁻¹ of zero counts as 15. The modes are the whole cell's, at the lower cutoff. Structures and charges are r²SCAN's. A metal counts as bonded to O and to H within 2.35 and 2.2 Å for Ga and 2.6 and 2.35 Å for Sn. A bond to O is broken or made if it passes that by 0.15 Å on both sides. Coordinates are in Å from the O, the vacant site, the H or the middle of two H.", "film's_making": "The film is modelled by 6 cubic and periodic cells of 154 atoms, with no surface and no hydrogen of their own. They're fully oxidised (Ga at +3, Sn at +4), so no cation dopes them, and they have no carriers. A learned potential cooled each from a melt, at 30 K/ps from 1,900 to 700 K, at no pressure. Its cations began mixed at random, and cells so small can't show whether they would separate. r²SCAN relaxed the cells to zero pressure, though a cube keeps a shear stress, mostly of 1 to 2 GPa, and aged them: it put a vacancy (neutral, and +2) or a proton at each O, or a hydride beside each metal atom, relaxed, undid that and relaxed again, and kept forms that were over 0.04 eV lower with no O–O or metal–metal bond. A wider search can still find lower ones. A sputtered or ALD film isn't made so, and its structure may differ.", "known_errors": "A random sample of defects was repeated, across some tens of amorphous oxides of In or Sn with various other cations. At the same structures, 55 r²SCAN barriers differed in VASP by 0.04 eV (root mean square; 5% of their mean). Against the RPA at the same structures, 227 barriers differed by 14% of their mean in r²SCAN, 8% in HSE06, 7% in DD-PBE0 and 18% in HISS (root mean squares). On average r²SCAN's were 7% lower, and HISS's 7% higher. The following tests are of the same methods in amorphous In–Ga–Zn oxides, and not in this film. At 34 sites r²SCAN's search was repeated with twice the effort and another seed. Of their 50 lowest barriers, 37 stayed within 0.05 eV. The rest moved by a median of 24%, and three several-fold, mostly as the defect began in another form. At the full cutoff and with opposite finite differences, 12 hops' r²SCAN prefactors moved by 0.08 of a decade (root mean square; 20%), but the harmonic approximation itself wasn't tested. Converged again in cells eight times as large, in r²SCAN at the lower cutoff, 61 barriers moved by 0.10 eV (root mean square; 12% of their mean), and most where the defect rearranges the film widely. Nine more had saddles whose filled level lay over r²SCAN's conduction edge or within 0.3 eV of it, and at least four of those ionised. Even with their electrons kept at the defect, the nine fell by 25% on average (17% in HSE06 at those structures), and two by over 75%. ", "lab_check": "Nothing that this method gives for defects in this film has been checked against measurements. Against six measured amorphous oxides with Sn or Mg, HSE06's gaps were on average 31% too narrow, and HISS's and DD-PBE0's 12 and 15% off (root mean squares). What follows is of the same method in oxides of In, Ga and Zn alone. We found no measurement of single hops in a film, or of H⁻'s, so only H⁺'s long-range diffusion was tested. For H⁺ in crystalline In₂O₃, HSE06's diffusivity at 450 °C was 6 times the measured one, within our bar of 30 times, but its activation energy was 44% (0.21 eV) too high, which misses our bar of 25%. In amorphous InGaZnO₄, HSE06's diffusivity (a geometric mean of eight cells) was off from four measured ones by a factor of 12 (from the logarithms' root mean square), within the bar of 30, being about 12 times too low at 100 °C and 19 times too high at 400. Its activation energy was 54% (0.44 eV) over the slope through those four, which misses the bar of 25%, and the other methods' were 46 to 68% over. The search was widened after the first comparison, in which HSE06 had a factor of 14 and 61%. The four are from one study, by way of a later paper's figure, of films rich in H whose ratio we took to be 1:1:1, and don't lie on one line: deuterium's slope up to 200 °C is 0.89 eV, and H's from 300 °C is 1.29. In crystalline ZnO, where we set no bar as measured slopes disagree, HSE06's diffusivity at 300 °C was about 85 times two measured ones, which traps may lower. Models of films' anneals and transistors' drift that were built on like calculations have missed their tests against measurements.", "cell": {"atoms": "Ga28 Sn28 O98", "side_Å": 12.33, "film's_density_g/cm³": 5.95}, "site": "cell 4, site 135, an O that was chosen at random, apart from its cell's others", "charges": [{"charge": "+1", "start": {"hydrogen_is": "a hydroxyl", "hydrogen": [{"nearest_O_Å": 0.98, "next_O_Å": 1.96, "between_those_O_Å": 2.93, "nearest_O's_metals": "Ga at 2.11 Å (6 O), Sn at 2.11 Å (6 O), Ga at 2.11 Å (6 O)", "Bader_charge_e": 0.61}]}, "search": "19 relaxations at neighbouring places, 25 NEBs and 29 saddles", "hops": [{"hop": "the proton moves to another O", "saddles_on_the_way": 1, "H_moves_Å": [0.93], "film's_change": {"furthest_move": "O by 0.29 Å"}, "saddle": {"its_unstable_mode_moves_most": "H", "hydrogen": [{"nearest_O_Å": 1.207, "next_O_Å": 1.24, "between_those_O_Å": 2.35, "nearest_O's_metals": "Ga at 1.94 Å (6 O), Sn at 1.98 Å (6 O)", "Bader_charge_e": 0.62}], "atoms_within_3.5_Å_of_the_moving_H_xyz": "H 0.00 0.00 0.00; O 0.64 -0.49 0.90; O -0.03 0.76 -0.98; Ga 1.79 0.92 0.22; O -1.86 -1.12 0.82; O 0.04 -2.00 -1.40; Sn -0.30 -0.37 -2.64; Sn -0.44 -0.82 2.53; O 2.60 -0.56 -0.84; O 0.97 2.53 0.93; Ga -1.41 2.11 -1.51; Sn -0.93 -2.82 0.18; O -2.32 0.39 -1.88; Ga 1.91 -2.27 -0.57; O -2.33 2.06 0.19; O -0.95 1.14 2.85; Sn -3.23 0.09 0.03; O 2.33 2.12 -1.15", "imaginary_wavenumber_cm⁻¹": 970}, "end": {"hydrogen_is": "a hydroxyl", "hydrogen": [{"nearest_O_Å": 0.989, "next_O_Å": 1.8, "between_those_O_Å": 2.54, "nearest_O's_metals": "Ga at 1.98 Å (6 O), Sn at 2.01 Å (6 O)", "Bader_charge_e": 0.62}]}, "end_over_the_start_eV": {"r²SCAN": 0.17, "HSE06": 0.14, "DD-PBE0": 0.14, "HISS": 0.14, "HSE06, relaxed": 0.14}, "barrier_eV": {"r²SCAN": 0.34, "HSE06": 0.35, "DD-PBE0": 0.36, "HISS": 0.4, "HSE06, relaxed": 0.35}, "barrier's_range_across_methods": {"eV": 0.06, "percent_of_their_mean": 16}, "repeats": [{"method": "Exact exchange with RPA correlation in our DFT code, on r²SCAN's orbitals, with a screening cutoff of 200 eV and at the same k-point and structures. The program warns of so coarse a mesh, but in one InGaZnO₄ cell a 2×2×2 one moved a level and two barriers by under 0.01 eV (about 1% of a barrier).", "barrier_eV": 0.43}], "zero-point_change_eV": -0.12, "rates": {"100 °C": {"prefactor_THz": 240.0, "log10_of_the_rate_per_second": {"r²SCAN": 9.7, "HSE06": 9.6, "DD-PBE0": 9.5, "HISS": 8.9, "HSE06, relaxed": 9.7}, "range_in_decades": 0.8, "H's_rate_over_D's": 3.9}, "250 °C": {"prefactor_THz": 74.0, "log10_of_the_rate_per_second": {"r²SCAN": 10.6, "HSE06": 10.5, "DD-PBE0": 10.4, "HISS": 10.0, "HSE06, relaxed": 10.5}, "range_in_decades": 0.6, "H's_rate_over_D's": 2.8}, "400 °C": {"prefactor_THz": 41.0, "log10_of_the_rate_per_second": {"r²SCAN": 11.0, "HSE06": 11.0, "DD-PBE0": 10.9, "HISS": 10.6, "HSE06, relaxed": 11.0}, "range_in_decades": 0.4, "H's_rate_over_D's": 2.3}}}, {"hop": "the proton moves to another O", "saddles_on_the_way": 1, "H_moves_Å": [1.19], "film's_change": {"furthest_move": "Ga by 0.50 Å", "bonds_broken": "1 Ga–O"}, "saddle": {"its_unstable_mode_moves_most": "H", "hydrogen": [{"nearest_O_Å": 1.22, "next_O_Å": 1.25, "between_those_O_Å": 2.37, "nearest_O's_metals": "Sn at 2.04 Å (5 O), Sn at 2.16 Å (6 O), Ga at 2.31 Å (5 O)", "Bader_charge_e": 0.6}], "atoms_within_3.5_Å_of_the_moving_H_xyz": "H 0.00 0.00 0.00; O 0.03 -1.14 -0.43; O 0.19 1.21 -0.26; Sn -0.12 0.25 -2.09; O 1.10 -0.19 1.85; O -1.66 -0.57 1.65; Ga 1.83 1.39 0.96; O -2.10 0.90 -1.16; Ga 2.01 -1.51 0.72; Sn -0.84 -2.32 0.99; O 2.81 -0.06 -0.04; Ga -1.23 2.60 -0.73; O 1.83 -0.04 -2.47; Sn -3.03 0.58 0.78; Sn -0.20 -0.33 3.31; O 1.03 -3.12 0.93; O -2.13 2.55 0.95", "imaginary_wavenumber_cm⁻¹": 1148}, "end": {"hydrogen_is": "a hydroxyl", "hydrogen": [{"nearest_O_Å": 0.992, "next_O_Å": 1.82, "between_those_O_Å": 2.59, "nearest_O's_metals": "Sn at 2.09 Å (5 O), Sn at 2.22 Å (6 O)", "Bader_charge_e": 0.61}]}, "end_over_the_start_eV": {"r²SCAN": 0.62, "HSE06": 0.55, "DD-PBE0": 0.53, "HISS": 0.48, "HSE06, relaxed": 0.54}, "barrier_eV": {"r²SCAN": 0.88, "HSE06": 0.83, "DD-PBE0": 0.82, "HISS": 0.82, "HSE06, relaxed": 0.82}, "barrier's_range_across_methods": {"eV": 0.06, "percent_of_their_mean": 7}, "zero-point_change_eV": -0.1, "rates": {"100 °C": {"prefactor_THz": 200.0, "log10_of_the_rate_per_second": {"r²SCAN": 2.5, "HSE06": 3.1, "DD-PBE0": 3.2, "HISS": 3.3, "HSE06, relaxed": 3.3}, "range_in_decades": 0.8, "H's_rate_over_D's": 5.5}, "250 °C": {"prefactor_THz": 55.0, "log10_of_the_rate_per_second": {"r²SCAN": 5.3, "HSE06": 5.8, "DD-PBE0": 5.8, "HISS": 5.9, "HSE06, relaxed": 5.9}, "range_in_decades": 0.6, "H's_rate_over_D's": 3.2}, "400 °C": {"prefactor_THz": 29.0, "log10_of_the_rate_per_second": {"r²SCAN": 6.9, "HSE06": 7.3, "DD-PBE0": 7.3, "HISS": 7.4, "HSE06, relaxed": 7.4}, "range_in_decades": 0.4, "H's_rate_over_D's": 2.5}}}, {"hop": "the proton moves to another O", "saddles_on_the_way": 1, "H_moves_Å": [2.35], "film's_change": {"furthest_move": "Ga by 0.30 Å", "bonds_made": "1 Ga–O"}, "saddle": {"its_unstable_mode_moves_most": "H", "hydrogen": [{"nearest_O_Å": 1.209, "next_O_Å": 1.22, "between_those_O_Å": 2.39, "nearest_O's_metals": "Ga at 1.81 Å (4 O), Ga at 1.98 Å (5 O), Ga at 2.14 Å (6 O)", "Bader_charge_e": 0.62}], "atoms_within_3.5_Å_of_the_moving_H_xyz": "H 0.00 0.00 0.00; O 0.57 0.62 0.87; O -0.21 -0.84 -0.86; Ga 1.62 -1.16 0.31; O -0.35 1.79 -1.42; Ga -1.63 0.39 -1.59; O 2.15 0.25 -0.98; O -2.47 0.37 0.20; Ga -0.40 0.93 2.36; Ga 1.61 2.03 -0.04; O 0.73 -2.60 1.11; O -1.09 -0.67 2.92; Sn 1.18 1.20 -2.83; Sn -0.47 -2.13 -2.47; O -2.46 -1.39 -1.80; O -0.48 -0.06 -3.39; O 2.97 -0.90 1.59", "imaginary_wavenumber_cm⁻¹": 854}, "end": {"hydrogen_is": "a hydroxyl", "hydrogen": [{"nearest_O_Å": 0.977, "next_O_Å": 1.99, "between_those_O_Å": 2.64, "nearest_O's_metals": "Ga at 1.84 Å (4 O), Ga at 2.07 Å (5 O), Ga at 2.17 Å (6 O)", "Bader_charge_e": 0.62}]}, "end_over_the_start_eV": {"r²SCAN": 0.68, "HSE06": 0.71, "DD-PBE0": 0.73, "HISS": 0.81, "HSE06, relaxed": 0.68}, "barrier_eV": {"r²SCAN": 0.95, "HSE06": 1.01, "DD-PBE0": 1.04, "HISS": 1.15, "HSE06, relaxed": 1.0}, "barrier's_range_across_methods": {"eV": 0.2, "percent_of_their_mean": 20}, "zero-point_change_eV": -0.17, "rates": {"100 °C": {"prefactor_THz": 2300.0, "log10_of_the_rate_per_second": {"r²SCAN": 2.6, "HSE06": 1.8, "DD-PBE0": 1.4, "HISS": -0.1, "HSE06, relaxed": 1.9}, "range_in_decades": 2.7, "H's_rate_over_D's": 3.9}, "250 °C": {"prefactor_THz": 660.0, "log10_of_the_rate_per_second": {"r²SCAN": 5.7, "HSE06": 5.1, "DD-PBE0": 4.8, "HISS": 3.8, "HSE06, relaxed": 5.2}, "range_in_decades": 1.9, "H's_rate_over_D's": 2.7}, "400 °C": {"prefactor_THz": 350.0, "log10_of_the_rate_per_second": {"r²SCAN": 7.5, "HSE06": 7.0, "DD-PBE0": 6.8, "HISS": 6.0, "HSE06, relaxed": 7.1}, "range_in_decades": 1.5, "H's_rate_over_D's": 2.2}}}]}, {"charge": "−1", "start": {"hydrogen_is": "H on metal", "hydrogen": [{"nearest_O_Å": 2.503, "its_metals": "Sn at 1.72 Å (4 O)", "Bader_charge_e": -0.33}]}, "search": "64 relaxations at neighbouring places, 31 NEBs and 33 saddles", "ionising": "It can give electrons to the conduction band, as it becomes a hydroxyl. In r²SCAN the lowest such way found has its top 0.73 eV over the start. That is only an upper bound, and has no rate, since the band lies well over its true edge at this k-point.", "hops": [{"hop": "from H on metal to a hydroxyl", "saddles_on_the_way": 1, "H_moves_Å": [2.11], "film's_change": {"furthest_move": "O by 0.46 Å", "bonds_made": "1 Sn–O"}, "saddle": {"its_unstable_mode_moves_most": "H", "hydrogen": [{"nearest_O_Å": 1.535, "its_metals": "Sn at 1.80 Å (4 O)", "Bader_charge_e": -0.02}], "atoms_within_3.5_Å_of_the_moving_H_xyz": "H 0.00 0.00 0.00; O 0.78 0.52 1.22; Sn 0.49 -1.12 -1.32; O 1.24 -2.19 0.43; O 0.85 0.60 -2.50; Sn 1.18 -1.19 2.15; Ga 0.26 2.25 -1.57; O -0.84 -1.30 2.42; O -0.02 2.93 0.10; Ga 0.91 2.23 1.80; O -1.53 1.73 -2.16; O -0.98 -1.91 -2.56; O -1.41 -3.04 -0.06; O 3.28 0.55 -0.86", "imaginary_wavenumber_cm⁻¹": 876}, "end": {"hydrogen_is": "a hydroxyl", "hydrogen": [{"nearest_O_Å": 0.979, "next_O_Å": 2.1, "between_those_O_Å": 2.89, "nearest_O's_metals": "Ga at 1.89 Å (5 O), Sn at 2.11 Å (5 O)", "Bader_charge_e": 0.63}], "trapped_electrons": {"of_the_highest_filled_level": "Sn with 4 O has 34% (and gains 0.94 e)"}}, "end_over_the_start_eV": {"r²SCAN": -0.56, "HSE06": -0.64, "DD-PBE0": -0.62, "HISS": -0.55, "HSE06, relaxed": -0.66}, "barrier_eV": {"r²SCAN": 0.42, "HSE06": 0.43, "DD-PBE0": 0.45, "HISS": 0.52, "HSE06, relaxed": 0.42}, "barrier's_range_across_methods": {"eV": 0.1, "percent_of_their_mean": 22}, "repeats": [{"method": "Exact exchange with RPA correlation in our DFT code, on r²SCAN's orbitals, with a screening cutoff of 200 eV and at the same k-point and structures. The program warns of so coarse a mesh, but in one InGaZnO₄ cell a 2×2×2 one moved a level and two barriers by under 0.01 eV (about 1% of a barrier).", "barrier_eV": 0.51}], "zero-point_change_eV": -0.06, "rates": {"100 °C": {"prefactor_THz": 91.0, "log10_of_the_rate_per_second": {"r²SCAN": 8.2, "HSE06": 8.2, "DD-PBE0": 7.9, "HISS": 6.9, "HSE06, relaxed": 8.2}, "range_in_decades": 1.4, "H's_rate_over_D's": 2.3}, "250 °C": {"prefactor_THz": 53.0, "log10_of_the_rate_per_second": {"r²SCAN": 9.7, "HSE06": 9.6, "DD-PBE0": 9.4, "HISS": 8.7, "HSE06, relaxed": 9.6}, "range_in_decades": 1.0, "H's_rate_over_D's": 1.8}, "400 °C": {"prefactor_THz": 42.0, "log10_of_the_rate_per_second": {"r²SCAN": 10.5, "HSE06": 10.4, "DD-PBE0": 10.3, "HISS": 9.7, "HSE06, relaxed": 10.4}, "range_in_decades": 0.8, "H's_rate_over_D's": 1.6}}, "notes": ["At the end, in r²SCAN and HSE06, the highest filled level lies over the conduction edge or within 0.3 eV of it, so in a larger cell the band may take its electrons."]}, {"hop": "H moves among the metals", "saddles_on_the_way": 5, "H_moves_Å": [4.8], "film's_change": {"furthest_move": "Sn by 1.08 Å", "move_over_0.5_Å": "1 Sn and 1 O", "bonds_made": "3 Sn–O"}, "saddle": {"its_unstable_mode_moves_most": "H", "hydrogen": [{"nearest_O_Å": 2.084, "its_metals": "Ga at 1.58 Å (4 O), Sn at 1.87 Å (5 O), Sn at 2.03 Å (6 O)", "Bader_charge_e": -0.52}], "atoms_within_3.5_Å_of_the_moving_H_xyz": "H 0.00 0.00 0.00; Ga 1.11 0.07 1.12; Sn -1.75 0.64 0.13; Sn 0.14 -1.04 -1.74; O 1.83 -0.88 -0.47; O -0.69 0.87 -1.80; O -0.72 0.73 1.90; O -1.73 -1.22 -0.73; O 1.64 1.79 1.53; O 1.56 -1.34 2.16; O -1.73 2.65 0.06; O -0.14 -3.11 0.82; Ga -1.87 -2.63 0.44; Ga 0.18 2.44 -2.16", "imaginary_wavenumber_cm⁻¹": 331}, "end": {"hydrogen_is": "H on metal", "hydrogen": [{"nearest_O_Å": 2.179, "its_metals": "Ga at 1.74 Å (4 O), Sn at 1.86 Å (5 O)", "Bader_charge_e": -0.49}]}, "end_over_the_start_eV": {"r²SCAN": 1.63, "HSE06": 1.7, "DD-PBE0": 1.73, "HISS": 1.88, "HSE06, relaxed": 1.68}, "barrier_eV": {"r²SCAN": 1.98, "HSE06": 2.04, "DD-PBE0": 2.06, "HISS": 2.18, "HSE06, relaxed": 2.03}, "barrier's_range_across_methods": {"eV": 0.2, "percent_of_their_mean": 10}, "zero-point_change_eV": 0.01, "rates": {"100 °C": {"prefactor_THz": 6.1, "log10_of_the_rate_per_second": {"r²SCAN": -13.9, "HSE06": -14.7, "DD-PBE0": -15.1, "HISS": -16.7, "HSE06, relaxed": -14.7}, "range_in_decades": 2.7, "H's_rate_over_D's": 0.8}, "250 °C": {"prefactor_THz": 7.8, "log10_of_the_rate_per_second": {"r²SCAN": -6.2, "HSE06": -6.7, "DD-PBE0": -7.0, "HISS": -8.1, "HSE06, relaxed": -6.7}, "range_in_decades": 2.0, "H's_rate_over_D's": 0.9}, "400 °C": {"prefactor_THz": 9.0, "log10_of_the_rate_per_second": {"r²SCAN": -1.9, "HSE06": -2.3, "DD-PBE0": -2.5, "HISS": -3.4, "HSE06, relaxed": -2.3}, "range_in_decades": 1.5, "H's_rate_over_D's": 1.0}}}]}], "note_on_the_runs": "A run of rough relaxations has up to four, with the time of all and the steps of the longest.", "run_times": ["rough r²SCAN relaxations of a search, in our DFT code, 23 runs (155 atoms): 126 to 2,504 s each on 4 vCPUs (AMD EPYC, Intel Xeon).", "rough r²SCAN bands, with their saddles and descents, in our DFT code, 56 runs (155 atoms): 114 to 5,665 s each on 4 vCPUs (AMD EPYC, Intel Xeon).", "r²SCAN saddle search and single point, in our DFT code, 6 runs (155 atoms): 190 to 729 s each on 8 vCPUs (AMD EPYC, Intel Xeon).", "single points in HSE06, DD-PBE0, HISS, with the search for lower states, in our DFT code, 10 runs (155 atoms): 36 to 71 s each on one H100.", "HSE06 saddle search and single point, in our DFT code, 5 runs (155 atoms): 27 to 42 s each on one H100.", "r²SCAN relaxation and single point, in our DFT code, 5 runs (155 atoms): 195 to 876 s each on 8 vCPUs (AMD EPYC, Intel Xeon).", "HSE06 relaxation and single point, in our DFT code, 5 runs (155 atoms): 22 to 24 s each on one H100.", "the whole cell's rough r²SCAN force constants, by finite differences, in our DFT code, 7 runs (155 atoms): 138 to 215 s each on one H100.", "single point with r²SCAN, then the RPA, in our DFT code, 4 runs (155 atoms): 69 to 75 s each on one H100."]}